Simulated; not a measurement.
{"material": "amorphous SiO₂/largely crystalline HfO₂ with an oxide layer of 75% Al and 25% Te", "family": "dipole layers between amorphous silica and largely crystalline hafnia", "design": {"dopant": "Al", "codopant": "Te", "share": 25}, "added_cations_1e14_per_cm2": {"Al": 5.44, "Te": 1.81}, "method": "Learned potentials made this structure. NEP89 quenched the two films, and PET-MAD relaxed them, and then, with every mass set to 25 u, melted the middle of the stack at 5000 K, held it at 3200 K for 4.5 ps, cooled it to 1400 K in 9 ps and then to 100 K, and relaxed it. r²SCAN at 500 eV (PAW, Γ point, dipole correction) then relaxed it for up to 12 steps, towards 0.12 eV/Å. Atoms tagged 0 stayed where the potentials put them, and those tagged 2 moved as one body. The undoped stacks' and crystalline oxides' values were calculated beforehand in the DFT code, with the same PAW files. A threshold shift is the vacuum step of a blank, which is the same stack with a layer of HfO₂, less this stack's.", "check_against_measurements": "This method missed its check: for six elements, differences between mean shifts were 0.32 V off, where 0.25 was allowed and predicting no change gives 0.44. That supports a large change's direction, and not its size. The other quantities are unchecked. Measured with Al alone, in other stacks: +40 mV for each 10¹⁴/cm² (Suarez-Segovia et al., IEEE Electron Device Letters), and +0.12 V for 0.56 nm of its oxide (Zheng et al., IEEE Transactions on Electron Devices, 2022). No measured shift was compared for Te.", "limits": "There is no silicon channel, gate metal or fixed charge, and the layer was put at the interface by hand. The potentials have no explicit long-range electrostatics. PET-MAD's energies favour large dipoles more than r²SCAN's do, so it probably exaggerates differences between layers. The slab's free faces can set its gap. The melt's height is fixed by an assumed volume for each oxide, which the added thickness mostly repeats.", "note": "This is one small glass. Its step scatters from glass to glass by 0.6 to 1.2 V, depending on the layer, so only the mean of many is a prediction. A state's shares are as the DFT code divides it among the atoms, and another division would give other shares.", "zero_of_the_shifts": "The blank only adds HfO₂ to HfO₂, which should shift nothing, yet its vacuum step lies 0.26 ± 0.05 V from that of the stack with no layer, for an unknown cause. So the zero of these shifts is unsure by about that much, and those from the blank were mostly more negative than the measured ones. This layer's mean shift is negative from the blank and positive from the stack with no layer, so the calculation doesn't show which way it moves a threshold.", "threshold_shift_of_all_cells_V": {"mean": -0.056, "standard_error": 0.079, "cells": 127, "mean_from_the_stack_with_no_layer": 0.21}, "r2SCAN": {"vacuum_step_hafnia_less_silica_eV": 0.806, "slab_gap_eV": 3.209, "highest_filled_state_shares": {"O": 0.96, "Si": 0.0, "Hf": 0.04, "Al": 0.0, "Te": 0.0}, "lowest_empty_state_shares": {"O": 0.51, "Si": 0.08, "Hf": 0.0, "Al": 0.0, "Te": 0.4}, "threshold_shift_V": -2.202, "largest_force_left_eV_per_angstrom": 0.075, "dopants": {"Al": {"effective_coordination_number": 4.2, "oxygen_bond_angstrom": 1.804, "share_of_its_oxygens_on_Si": 0.18, "share_of_its_oxygens_on_Hf": 0.65}, "Te": {"effective_coordination_number": 3.49, "oxygen_bond_angstrom": 1.948, "share_of_its_oxygens_on_Si": 0.57, "share_of_its_oxygens_on_Hf": 0.29}}, "Si_O_Si_bridges": 43, "oxygens_on_one_Si": 10, "O_O_bonds": 0}, "structure_from_the_learned_potentials": {"cell_angstrom": [10.5, 10.5, 29.0], "elements": "O O Si O Si O O O O O Si Si O O O O O O O Si O O Si O O O O O Si O O O O Si O Si O Si O O Si O O O Si O O O Si O Si Si Si Si Si O O O O O O O O O Si Si Si Si O Si O Si O O O Hf O O O O O O O Hf Hf O O O O O Hf Hf O O O O O O Hf Hf O O Hf O Hf O O Hf Hf O Hf Hf O O Hf O Hf O O Hf O O O O O O Hf O Hf O O Hf O O O Hf O Hf Hf O O Hf Hf O Al O O Te O O O O O Al O Al Te O O O O Al Al Al O", "tags": "111011001000011111000100110010101011101010011011010000000011000001111111212212121112222111212211112111111221122112221222212122221122111211222112111111111111111111111", "positions_angstrom": [[2.562, 3.406, 11.927], [10.156, 4.416, 9.382], [1.22, 0.647, 9.265], [2.556, 7.418, 8.74], [2.206, 1.805, 11.912], [8.905, 0.649, 13.58], [2.048, 0.667, 7.913], [3.734, 3.728, 5.979], [1.296, 9.621, 9.851], [0.396, 8.59, 7.695], [4.088, 7.032, 8.389], [5.14, 9.681, 6.86], [4.251, 5.845, 7.302], [4.88, 3.005, 13.455], [6.24, 0.827, 12.903], [8.791, 2.194, 10.773], [0.277, 7.214, 10.019], [0.966, 1.323, 12.809], [7.866, 5.01, 7.59], [4.957, 4.532, 6.664], [5.914, 10.472, 8.062], [8.189, 10.493, 9.394], [1.022, 4.642, 8.553], [4.654, 8.32, 7.6], [7.264, 3.322, 12.538], [6.401, 8.916, 10.227], [7.579, 8.41, 7.891], [7.849, 2.363, 8.33], [10.246, 1.545, 13.916], [9.134, 9.117, 5.818], [9.819, 3.081, 13.723], [1.551, 3.405, 7.641], [7.298, 4.237, 9.979], [1.189, 8.236, 9.043], [7.503, 9.114, 12.77], [2.161, 4.859, 11.379], [5.509, 7.52, 12.12], [7.139, 3.821, 8.41], [3.199, 6.062, 11.831], [9.204, 5.132, 5.447], [5.981, 4.126, 13.117], [6.347, 9.361, 5.785], [3.873, 10.435, 6.187], [2.094, 4.923, 9.76], [6.902, 8.213, 11.608], [7.524, 7.031, 5.704], [8.121, 7.199, 11.281], [1.896, 1.581, 10.352], [2.306, 0.413, 6.329], [3.576, 1.026, 12.298], [7.704, 5.474, 6.042], [7.001, 9.549, 8.885], [0.225, 5.644, 5.835], [2.143, 3.384, 6.099], [7.676, 8.526, 6.265], [5.615, 3.677, 7.88], [6.231, 4.824, 5.635], [2.024, 1.841, 5.596], [4.814, 6.557, 9.759], [10.287, 1.243, 8.84], [0.423, 7.21, 5.379], [0.58, 5.734, 7.429], [1.295, 9.807, 5.663], [1.266, 4.502, 5.27], [0.193, 8.676, 6.104], [4.758, 6.307, 11.371], [8.139, 3.58, 11.249], [8.783, 1.475, 9.322], [9.137, 4.852, 11.634], [7.442, 10.472, 13.634], [6.905, 10.179, 15.158], [4.767, 1.384, 13.332], [9.16, 6.962, 21.895], [4.478, 7.82, 16.703], [7.41, 9.714, 23.669], [5.663, 8.426, 23.289], [5.095, 3.381, 16.327], [2.164, 4.442, 21.705], [0.474, 0.435, 20.172], [3.914, 2.032, 23.728], [9.104, 8.707, 15.871], [9.572, 0.702, 17.975], [0.518, 8.632, 19.116], [9.166, 3.183, 23.293], [0.412, 0.598, 22.195], [5.668, 4.434, 21.708], [0.416, 2.032, 23.722], [3.003, 8.018, 19.078], [5.891, 8.839, 18.772], [3.97, 3.206, 18.926], [9.161, 8.426, 23.287], [9.355, 9.877, 19.55], [3.907, 9.716, 23.663], [7.411, 7.274, 23.716], [2.33, 5.242, 17.578], [6.403, 5.01, 14.377], [4.25, 5.824, 20.039], [8.481, 8.29, 18.603], [7.412, 5.843, 22.189], [8.338, 2.395, 17.85], [7.621, 0.338, 20.106], [10.249, 6.251, 17.244], [4.782, 7.213, 18.613], [8.154, 4.472, 17.764], [10.274, 7.212, 15.447], [3.909, 7.276, 23.715], [3.912, 4.471, 23.661], [5.809, 0.255, 19.261], [5.809, 1.391, 16.133], [0.407, 9.717, 23.66], [3.91, 5.845, 22.189], [7.446, 8.805, 16.84], [7.16, 5.706, 19.941], [7.416, 2.03, 23.73], [3.912, 0.598, 22.201], [0.414, 4.473, 23.656], [2.09, 9.827, 19.612], [5.666, 9.684, 21.71], [2.162, 6.964, 21.891], [5.666, 3.18, 23.296], [2.165, 1.712, 21.907], [4.449, 0.838, 14.799], [5.662, 6.958, 21.899], [6.695, 2.602, 19.068], [2.159, 9.688, 21.705], [9.164, 4.437, 21.706], [2.165, 3.184, 23.291], [5.665, 1.709, 21.914], [6.671, 4.758, 16.316], [1.886, 0.624, 17.986], [9.162, 1.713, 21.909], [7.413, 0.595, 22.202], [10.495, 6.014, 19.773], [5.208, 5.286, 17.787], [9.25, 6.03, 14.299], [2.161, 8.428, 23.284], [1.042, 4.879, 15.03], [5.615, 4.254, 19.677], [0.411, 5.847, 22.183], [7.416, 4.47, 23.664], [9.156, 9.688, 21.709], [8.71, 6.201, 18.716], [1.329, 6.813, 18.496], [0.412, 7.277, 23.711], [1.982, 5.921, 13.922], [1.015, 5.296, 12.477], [4.614, 0.868, 17.615], [9.138, 6.145, 9.98], [1.298, 7.533, 14.118], [7.2, 6.775, 16.933], [0.332, 1.108, 15.349], [7.488, 2.669, 16.097], [1.66, 7.838, 16.612], [3.778, 4.137, 17.354], [3.834, 0.468, 19.978], [3.213, 1.786, 18.133], [3.117, 8.089, 15.377], [7.045, 0.371, 17.544], [5.48, 4.962, 11.822], [3.496, 6.311, 14.733], [10.41, 3.023, 17.322], [1.169, 4.116, 16.646], [10.03, 4.748, 13.451], [0.505, 1.323, 17.055], [2.506, 2.882, 16.838]]}, "structure_after_r2SCAN": {"cell_angstrom": [10.5, 10.5, 29.0], "elements": "O O Si O Si O O O O O Si Si O O O O O O O Si O O Si O O O O O Si O O O O Si O Si O Si O O Si O O O Si O O O Si O Si Si Si Si Si O O O O O O O O O Si Si Si Si O Si O Si O O O Hf O O O O O O O Hf Hf O O O O O Hf Hf O O O O O O Hf Hf O O Hf O Hf O O Hf Hf O Hf Hf O O Hf O Hf O O Hf O O O O O O Hf O Hf O O Hf O O O Hf O Hf Hf O O Hf Hf O Al O O Te O O O O O Al O Al Te O O O O Al Al Al O", "tags": "111011001000011111000100110010101011101010011011010000000011000001111111212212121112222111212211112111111221122112221222212122221122111211222112111111111111111111111", "positions_angstrom": [[2.458, 3.57, 11.932], [10.153, 4.446, 9.367], [1.213, 0.664, 9.263], [2.556, 7.418, 8.74], [2.167, 1.969, 11.846], [8.875, 0.916, 13.367], [2.048, 0.667, 7.913], [3.734, 3.728, 5.979], [1.314, 9.637, 9.84], [0.396, 8.59, 7.695], [4.088, 7.032, 8.389], [5.14, 9.681, 6.86], [4.251, 5.845, 7.302], [5.071, 3.077, 13.612], [6.189, 0.939, 12.629], [8.824, 2.281, 10.762], [0.29, 7.234, 10.016], [0.947, 1.435, 12.729], [7.866, 5.01, 7.59], [4.957, 4.532, 6.664], [5.914, 10.472, 8.062], [8.161, 10.518, 9.43], [1.022, 4.642, 8.553], [4.654, 8.32, 7.6], [7.322, 3.494, 12.534], [6.377, 8.935, 10.223], [7.579, 8.41, 7.891], [7.849, 2.363, 8.33], [10.209, 1.794, 13.774], [9.134, 9.117, 5.818], [9.874, 3.344, 13.506], [1.551, 3.405, 7.641], [7.294, 4.265, 9.963], [1.189, 8.236, 9.043], [7.468, 9.26, 12.771], [2.12, 5.024, 11.352], [5.634, 7.467, 12.103], [7.139, 3.821, 8.41], [3.197, 6.216, 11.797], [9.204, 5.132, 5.447], [6.021, 4.283, 13.075], [6.347, 9.361, 5.785], [3.873, 10.435, 6.187], [2.107, 4.987, 9.729], [6.96, 8.291, 11.609], [7.524, 7.031, 5.704], [8.262, 7.418, 11.22], [1.862, 1.684, 10.292], [2.306, 0.413, 6.329], [3.588, 1.27, 12.162], [7.704, 5.474, 6.042], [7.001, 9.549, 8.885], [0.225, 5.644, 5.835], [2.143, 3.384, 6.099], [7.676, 8.526, 6.265], [5.615, 3.677, 7.88], [6.231, 4.824, 5.635], [2.024, 1.841, 5.596], [4.84, 6.584, 9.739], [10.266, 1.217, 8.828], [0.423, 7.21, 5.379], [0.58, 5.734, 7.429], [1.295, 9.807, 5.663], [1.266, 4.502, 5.27], [0.193, 8.676, 6.104], [4.783, 6.334, 11.348], [8.2, 3.691, 11.234], [8.778, 1.496, 9.344], [9.121, 5.036, 11.539], [7.417, 10.725, 13.476], [6.864, 10.69, 14.999], [4.776, 1.493, 13.218], [9.059, 7.721, 21.7], [4.314, 8.485, 16.476], [7.31, 10.474, 23.473], [5.562, 9.185, 23.094], [4.964, 4.028, 16.172], [2.064, 5.201, 21.51], [0.361, 1.117, 19.975], [3.813, 2.791, 23.532], [8.975, 9.215, 15.604], [9.434, 1.294, 17.778], [0.414, 9.297, 18.923], [9.066, 3.942, 23.098], [0.311, 1.357, 21.999], [5.567, 5.193, 21.513], [0.315, 2.791, 23.527], [2.892, 8.693, 18.832], [5.782, 9.535, 18.54], [3.874, 3.901, 18.819], [9.06, 9.186, 23.092], [9.254, 10.535, 19.396], [3.807, 10.475, 23.468], [7.311, 8.033, 23.52], [2.217, 5.88, 17.391], [6.331, 5.396, 14.158], [4.16, 6.558, 19.84], [8.392, 8.946, 18.406], [7.311, 6.602, 21.994], [8.187, 2.986, 17.647], [7.526, 1.058, 19.882], [10.142, 6.861, 17.034], [4.682, 7.894, 18.391], [8.034, 5.098, 17.576], [10.14, 7.727, 15.198], [3.808, 8.035, 23.52], [3.811, 5.23, 23.466], [5.709, 0.958, 19.053], [5.632, 2.042, 15.898], [0.307, 10.476, 23.464], [3.81, 6.604, 21.994], [7.366, 9.436, 16.667], [7.054, 6.434, 19.738], [7.315, 2.789, 23.535], [3.812, 1.357, 22.006], [0.313, 5.232, 23.461], [1.974, 10.474, 19.438], [5.565, 10.444, 21.515], [2.062, 7.724, 21.696], [5.566, 3.939, 23.1], [2.064, 2.471, 21.712], [4.394, 0.971, 14.675], [5.561, 7.718, 21.703], [6.568, 3.284, 18.875], [2.059, 10.447, 21.51], [9.064, 5.196, 21.51], [2.064, 3.943, 23.096], [5.564, 2.468, 21.718], [6.566, 5.376, 16.141], [1.788, 1.25, 17.832], [9.062, 2.472, 21.714], [7.313, 1.354, 22.007], [10.374, 6.712, 19.559], [5.102, 5.947, 17.601], [9.18, 6.316, 14.23], [2.06, 9.187, 23.089], [1.024, 5.301, 14.843], [5.524, 4.954, 19.507], [0.31, 6.606, 21.988], [7.316, 5.23, 23.468], [9.055, 10.447, 21.513], [8.598, 6.854, 18.509], [1.213, 7.484, 18.279], [0.312, 8.036, 23.516], [1.94, 6.418, 13.718], [0.97, 5.587, 12.363], [4.504, 1.587, 17.428], [9.144, 6.226, 9.958], [1.141, 7.968, 13.833], [7.052, 7.424, 16.719], [0.242, 1.465, 15.241], [7.348, 3.298, 15.89], [1.506, 8.43, 16.336], [3.677, 4.769, 17.23], [3.696, 1.239, 19.742], [3.12, 2.412, 18.132], [2.989, 8.678, 15.147], [6.914, 1.095, 17.313], [5.343, 4.888, 11.724], [3.396, 6.896, 14.567], [10.297, 3.593, 17.081], [1.105, 4.678, 16.534], [10.135, 5.03, 13.564], [0.393, 1.884, 16.912], [2.427, 3.487, 16.769]]}, "run_times": ["melt and quench of 2 cells with the learned potential PET-MAD, 64 runs (165 atoms): 1,908 to 4,987 s each on 4 vCPUs (AMD EPYC, Intel Xeon).", "r²SCAN relaxation, 128 runs (165 atoms): 108 to 736 s each on 16 vCPUs (AMD EPYC, Intel Xeon).", "HSE06 single point, 4 runs (165 atoms): 373 to 729 s each on 16 vCPUs (AMD EPYC, Intel Xeon)."]}